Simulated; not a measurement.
{"formula": "CaSiO3", "space_group": "C2/c", "property": "effective masses", "method": {"name": "r²SCAN without spin–orbit coupling or phonons, as the bare bands' conductivity masses, averaged over each edge's carriers at 300 K", "program": "The DFT code and BoltzTraP2 26.3.1", "known_error": "We have no test on bands as narrow as its holes', whose masses depend strongly on the functional, and whose real carriers often hop as small polarons, while in our tests the electrons' masses of 12 semiconductors were 8% off HSE06's."}, "notes": ["A carrier's mass is the harmonic mean over directions.", "The distance to the next band is the least at one k-point, among the states within 0.1 eV of the edge.", "The remaining notes are on the crystal's structure and ground state.", "A real form can lie above another if it is made at high pressure or temperature. DFT can also misrank two forms, as r²SCAN puts rutile above anatase, and hcp Co above bcc.", "The gap in r²SCAN is typically 20 to 30% too narrow, by our tests."], "caution": "The crystal's structure or ground state is in some doubt; see the notes after the results.", "structure": {"cell": {"a": 6.826, "b": 11.846, "c": 19.59, "beta": 90.65}, "sites": [["Ca", "4a", 0, 0, 0], ["Ca", "4e", 0, 0.0045, 0.25], ["Ca", "4e", 0, 0.3288, 0.25], ["Ca", "4e", 0, 0.6578, 0.25], ["Ca", "8f", 0.0111, 0.3355, 0.5004], ["Si", "8f", 0.0933, 0.1703, 0.6279], ["Si", "8f", 0.2016, 0.2027, 0.1222], ["Si", "8f", 0.2066, 0.4615, 0.1249], ["O", "8f", 0.0517, 0.0574, 0.8739], ["O", "8f", 0.0561, 0.2815, 0.8748], ["O", "8f", 0.1096, 0.3327, 0.1237], ["O", "8f", 0.1452, 0.1491, 0.1936], ["O", "8f", 0.1523, 0.1546, 0.0479], ["O", "8f", 0.1547, 0.4876, 0.6974], ["O", "8f", 0.1581, 0.4849, 0.5524], ["O", "8f", 0.1911, 0.1721, 0.7022], ["O", "8f", 0.2009, 0.1703, 0.5565]], "relaxed_in": "r²SCAN", "starting_structure": "a measured one from the Crystallography Open Database"}, "values": {"electron_mass_mₑ": 0.49, "electron_masses_by_direction_mₑ": {"at 5° from c": 0.5, "across that direction": 0.49}, "electron_density_of_states_mass_mₑ": 0.49, "effective_density_of_conduction_states_at_300_K_per_cm3": 8.5e+18, "conduction_bottom_at": "Γ", "distance_to_the_next_conduction_band_eV": 0.27, "hole_mass_mₑ": 5.5, "hole_masses_by_direction_mₑ": {"at 2° from c": 3.7, "along b": 6.8, "at 2° from the normal to the bc plane": 7.6}, "hole_density_of_states_mass_mₑ": 5.5, "effective_density_of_valence_states_at_300_K_per_cm3": 3.2e+20, "valence_top_at": "Γ", "distance_to_the_next_valence_band_eV": 0.0}, "ground_state": {"method": "r²SCAN", "program": "dft", "energy_above_hull_meV_per_atom": 17, "magnetic_order": "none"}, "notes_on_the_results": {"notes": ["The remaining notes are on the crystal's structure and ground state.", "The crystal lies 17 meV per atom above another structure of this formula, a measured one (COD 9005777) in space group P-1."]}, "run_times": {"this_property": ["r²SCAN single point with band energies, 6 runs (60 atoms, 12 k-points): from 31 s (bands at 25 k-points) to 3.9 min (bands at 320 k-points) on 16 vCPUs (AMD EPYC), summing to 13 min.", "BoltzTraP2, band interpolation and Boltzmann transport (60 atoms, 14 bands, 513 irreducible k-points): 22 s on 4 vCPUs (Intel Xeon).", "Together these used 3.6 vCPU-hours."]}}